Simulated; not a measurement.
{"formula": "In2S3", "space_group": "I4_1md", "property": "spin–orbit splittings at the band edges", "method": {"name": "r²SCAN with spin–orbit coupling", "program": "dft", "known_error": "In our tests on 11 semiconductors with no atom heavier than tellurium, r²SCAN's split-off energies were typically 5% under the measured ones (in Carrier and Wei, arXiv:cond-mat/0403409), while its gaps are usually too narrow, and its spin splittings have had only one test against measurement (Sakano et al., arXiv:1205.3005)."}, "notes": ["The bands, and so the gap, were made self-consistent with spin–orbit coupling, with no atom moved.", "The remaining notes are on the crystal's structure and ground state.", "The gap in r²SCAN+rVV10 is typically 20 to 30% too narrow, by our tests."], "values": {"r²SCAN_gap_without_the_coupling_eV": 2.3, "r²SCAN_gap_with_the_coupling_eV": 2.29, "valence_top_at": "Γ", "conduction_bottom_at": "Γ", "valence_spin_splitting_meV": 0, "valence_spin_splitting_coefficient_α_eV_Å": "under 0.05", "conduction_spin_splitting_meV": 0, "conduction_spin_splitting_coefficient_α_eV_Å": "under 0.05"}, "measured": ["Measured on In2S3 (beta, tetragonal, I41/amd): band gap 2.0 eV (single crystal, optical absorption).", "Measured on In2S3 (β, I41/amd): band gap 2.1 eV (indirect).", "Measured on In2S3 (β, I41/amd): band gap 2.0 eV (direct)."], "structure": {"cell": {"a": 7.224, "c": 11.431}, "sites": [["In", "8b", 0, 0.2365, 0], ["S", "4a", 0, 0, 0.621], ["S", "8b", 0, 0.2473, 0.216]], "relaxed_in": "r²SCAN+rVV10", "starting_structure": "a calculated one from the Alexandria database"}, "ground_state": {"method": "r²SCAN+rVV10", "program": "dft", "energy_above_hull_meV_per_atom": 108, "magnetic_order": "none"}, "notes_on_the_results": {"notes": ["Without the coupling, neither edge is a threefold level that lies clear of the other bands, so no split-off energy is given.", "Spins at the valence edge: the band's two branches lie within 1 meV of each other. Near Γ they have no splitting that is linear in k, or one with a coefficient under 0.05 eV Å.", "Spins at the conduction edge: the band's two branches lie within 1 meV of each other. Near Γ they have no splitting that is linear in k, or one with a coefficient under 0.05 eV Å. The fit gives about 0.006, which is too small to be resolved here.", "The remaining notes are on the crystal's structure and ground state.", "The crystal lies 108 meV per atom above another structure of this formula, a measured one (COD 4000813) in space group I4_1/amd."]}, "run_times": {"this_property": ["r²SCAN single point, 2 runs (10 atoms): 7 s (32 k-points) and 9 s (5×5×5 k-mesh) on 4 vCPUs (AMD EPYC).", "r²SCAN single point with band energies, 2 runs (10 atoms, 32 k-points): 7 s (bands at 3 k-points) and 18 s (bands at 42 k-points) on 4 vCPUs (AMD EPYC).", "r²SCAN+SOC single point with band energies (10 atoms, 32 k-points, with a search for the band edges over many further k-points): 24 s on 16 vCPUs (AMD EPYC).", "Together these used 9.1 vCPU-minutes."]}}